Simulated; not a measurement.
{"formula": "BaAlGeF", "space_group": "P4/nmm", "property": "core-level shift in X-ray photoemission", "of": {"line": "Ge 3d", "reference": "germanium, in space group 227"}, "method": {"name": "r²SCAN without spin–orbit coupling, with a core electron lifted to the Fermi level on one atom in a supercell of 64 atoms, and the valence electrons relaxed (ΔSCF). Our own script subtracts the reference crystal's result", "program": "VASP 6.6.1, with our DFT code and pydefect 0.10.1 for a charged supercell's images", "known_error": "In our tests on 43 lines of metals it missed the measured shifts by 0.3 eV on average, and Pd's and Pt's in intermetallics were about 0.6 too high."}, "notes": ["The reference is counted from its valence band's top, so the shift is higher than it would be from its Fermi level, by up to its gap. The reference's hole is corrected for its periodic images, and that is subtracted with it.", "A positive shift is a higher binding energy than the reference's. The initial-state part is from the level's depth in the ground state, and the screening part is positive where the hole is screened less well than in the reference. Satellites, vibrations and surfaces are left out.", "The level's depth is from the crystal's own cell, and the screening part from two runs of the supercell with the same settings, with the hole and without. There the hole's atom is a species of its own, and the others may have softer PAW files.", "The reference was calculated at its measured structure."], "caution": "The crystal's structure or ground state is in some doubt; see the notes after the results.", "values": {"binding_energy_from_the_fermi_level_eV": 28.17, "binding_energy_shift_eV": -1.19, "initial_state_part_eV": -1.06, "screening_part_eV": -0.12, "counted_from": "the Fermi level", "reference_counted_from": "the valence band's top"}, "structure": {"origin_choice": 2, "cell": {"a": 4.227, "c": 9.894}, "sites": [["Ba", "2c", 0.25, 0.25, 0.3418], ["Al", "2a", 0.75, 0.25, 0], ["Ge", "2c", 0.25, 0.25, 0.8452], ["F", "2b", 0.75, 0.25, 0.5]], "relaxed_in": "r²SCAN", "starting_structure": "a calculated one from the Materials Project"}, "ground_state": {"method": "r²SCAN", "program": "our DFT code", "energy_above_hull_meV_per_atom": 0, "magnetic_order": "none"}, "notes_on_the_results": {"notes": ["The remaining notes are on the crystal's structure and ground state.", "The ground state's bands, in r²SCAN, touch or overlap only slightly, and that functional can close a real gap."]}, "run_times": {"this_property": ["Our DFT code, r²SCAN DFPT permittivity and Born charges with their ground state (2 atoms, 9×9×9 k-mesh, further k-points of its own for the field's response): 6 s on 4 vCPUs (AMD EPYC).", "pydefect, image-charge correction: 3 s on 4 vCPUs (AMD EPYC).", "Its runs, timed or not, include those on its reference."]}}